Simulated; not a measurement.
{"formula": "V2MoCr3", "space_group": "Cmmm", "property": "electric field gradients and quadrupole couplings", "method": {"name": "r²SCAN", "program": "dft", "known_error": "In our tests on 74 crystals, none a known magnet or with a U, 83 quadrupole couplings lay typically 10% from the measured ones, but small ones can be far off, and in four salts with nearly degenerate d orbitals Fe's Mössbauer splittings were mostly 1.6 to 3 times too large."}, "notes": ["The gradients are for atoms at rest. Vzz is the tensor's principal value of largest size. A coupling is the size of eQVzz/h, for the isotope's tabulated quadrupole moment Q (Stone, IAEA, INDC(NDS)-0833, 2021). A site's number counts its element's sites in the structure's order.", "The gradients are those of the magnetic state, whose order, uneven filling of the orbitals or slight distortion can give a site a gradient or an asymmetry that the structure's symmetry forbids. Where it makes a site's atoms differ, the largest is given. An NQR line leaves out the hyperfine field of that order, which would split it.", "The remaining notes are on the crystal's structure and ground state.", "r²SCAN puts the magnetic metals Cr, Fe and Co too low in energy beside many of their compounds, so one that has been made can seem unstable, most of all where that element is among its competing phases.", "r²SCAN can give a metal moments that are too large, or that the real one lacks, and can choose the wrong order."], "caution": "Some of these results are doubtful; see the notes after them.", "values": {"sites": {"V": {"Vzz_1e21_V_per_m2": -0.23, "asymmetry": 0.34, "Vzz_axis": "along c", "isotope": "51V", "quadrupole_coupling_size_MHz": 0.285, "highest_NQR_line_MHz": 0.06}, "Mo": {"Vzz_1e21_V_per_m2": 0.53, "asymmetry": 0.45, "isotope": "95Mo", "quadrupole_coupling_size_MHz": 0.283, "highest_NQR_line_MHz": 0.082}, "Cr1": {"Vzz_1e21_V_per_m2": -0.39, "asymmetry": 0.41, "isotope": "53Cr", "quadrupole_coupling_size_MHz": 1.43, "highest_NQR_line_MHz": 0.733}, "Cr2": {"Vzz_1e21_V_per_m2": -0.2, "asymmetry": 0.36, "isotope": "53Cr", "quadrupole_coupling_size_MHz": 0.726, "highest_NQR_line_MHz": 0.371}}}, "structure": {"cell": {"a": 4.205, "b": 12.537, "c": 2.974}, "sites": [["V", "4i", 0, 0.3308, 0], ["Mo", "2a", 0, 0, 0], ["Cr", "2c", 0.5, 0, 0.5], ["Cr", "4j", 0, 0.1675, 0.5]], "relaxed_in": "r²SCAN", "starting_structure": "a calculated one from the Alexandria database"}, "ground_state": {"method": "r²SCAN", "program": "dft", "energy_above_hull_meV_per_atom": 99, "magnetic_order": "ferrimagnetic"}, "notes_on_the_results": {"notes": ["At V, a coarser mesh of k-points changes the gradient by 11%.", "By Löwdin's projections, V's d orbitals hold 3.90 electrons, and dxy + dx²−y² − (dxz + dyz)/2 − dz² is 0.00, with z along the axis of Vzz. These counts move charge from anions to cations, so they compare only between sites with like neighbours, and to about 0.03 electron. A positive imbalance makes Vzz more positive, but uneven p orbitals, which aren't counted, often outweigh it.", "At Mo, Cr1 and Cr2, a coarser mesh of k-points may change the gradient by up to a quarter, or by 0.04 × 10²¹ V/m² where it is small."]}, "run_times": {"this_property": ["r²SCAN single point with electric field gradients, 2 runs (6 atoms, spin-polarised): 56 s (2,250 k-points) and 88 s (5,100 k-points) on 16 vCPUs (AMD EPYC).", "r²SCAN single point (6 atoms, 1,056 k-points, spin-polarised): 1.7 min on 4 vCPUs (AMD EPYC).", "Together these used 45 vCPU-minutes."]}}